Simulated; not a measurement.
{"formula": "CaTiO3", "space_group": "I4/mcm", "property": "surface energy and band edges", "of": {"face": "(0 0 1)", "terminations": ["CaO, with TiO2 at 1.94 Å beneath it as cut", "TiO2, with CaO at 1.95 Å beneath it as cut"]}, "method": {"name": "r²SCAN on a slab, with HSE06 for the band edges that are marked so", "program": "dft", "known_error": "In our tests on ten faces, ionisation energies were on average 0.4 eV off in HSE06 and 0.8 in r²SCAN, and up to 1.1 and 1.7 too low (MgO), and seven faces' affinities 0.3 and 0.4 eV off on average, and up to 0.9 and 1.2; the surface energy is untested."}, "notes": ["The band edges are the crystal's own, and leave out the face's states in the gap, which either side may hold.", "The slab's two sides differ, so its energy and stress are their means, and any pair of numbers is in the order of the terminations.", "The slab is bare and stoichiometric. A learned potential (PET-OMat) chose its cut and starting positions, from which r²SCAN relaxed it, with its middle held. A reconstruction may have been missed.", "The remaining notes are on the crystal's structure and ground state.", "The gap in r²SCAN is typically 20 to 30% too narrow, by our tests."], "caution": "Some of these results are doubtful; see the notes after them.", "values": {"mean_surface_energy_J_per_m2": 1.31, "ionisation_energy_eV": [4.33, 6.6], "electron_affinity_eV": [1.59, 3.86], "ionisation_energy_hse06_eV": [4.96, 7.23], "electron_affinity_hse06_eV": [1.12, 3.39], "filled_surface_states_above_valence_top_eV": 1.07, "mean_tensile_surface_stress_averaged_over_directions_N_per_m": 1.1, "outer_atoms_move_out_from_slab_middle_A": [{"Ca": -0.2, "O": 0.01}, {"O": -0.03, "Ti": -0.12}]}, "structure": {"cell": {"a": 5.362, "c": 7.778}, "sites": [["Ca", "4b", 0, 0.5, 0.25], ["Ti", "4c", 0, 0, 0], ["O", "4a", 0, 0, 0.25], ["O", "8h", 0.1914, 0.6914, 0]], "relaxed_in": "r²SCAN", "starting_structure": "a calculated one from the Materials Project", "slab": {"atoms": 50, "thickness_A": 19.4, "surface_cell": {"a": 5.36, "b": 5.36, "gamma": 90.0}}}, "ground_state": {"method": "r²SCAN", "program": "dft", "energy_above_hull_meV_per_atom": 18, "magnetic_order": "none"}, "notes_on_the_results": {"notes": ["Relaxed in a learned potential, the crystal itself gains a little by distorting, which may have lowered this surface energy by up to 0.05 J/m².", "The cut breaks 13.9 Ca–O (2.43 Å) and 7.0 Ti–O (1.94 Å) bonds per nm², besides 13.9 Ca–O (3.04 Å) contacts, for the two new faces together.", "The remaining notes are on the crystal's structure and ground state.", "The crystal lies 18 meV per atom above another structure of this formula, a measured one (COD 1567488) in space group Pnma."]}, "run_times": {"this_property": ["The learned potential PET-OMat, first guess at the structure, which DFT may not use (10 atoms): 8 s on 4 vCPUs (AMD EPYC).", "The learned potential PET-OMat, screening and relaxations of candidate slabs, 3 runs (at most 128 atoms): from 48 s (1 face) to 7.6 min (12 faces) on 16 vCPUs (AMD EPYC), summing to 11 min.", "r²SCAN relaxation in a fixed cell, 5 runs (cell with vacuum): from 16 s (40 atoms, 9 k-points, 6 steps) to 99 s (100 atoms, 6 k-points, 9 steps) on 16 vCPUs (AMD EPYC), summing to 3.1 min.", "r²SCAN relaxation in a fixed cell (30 atoms, 9 k-points, cell with vacuum, 5 steps): 23 s on 4 vCPUs (AMD EPYC).", "r²SCAN single point, 9 runs: from 7 s (10 atoms, 108 k-points) to 44 s (50 atoms, 16 k-points, cell with vacuum) on 4 vCPUs (AMD EPYC), summing to 3.6 min.", "r²SCAN single point, 4 runs (cell with vacuum): from 20 s (60 atoms, 12 k-points) to 84 s (100 atoms, 12 k-points) on 16 vCPUs, summing to 2.7 min.", "r²SCAN single point with band energies, 3 runs (cell with vacuum): from 29 s (50 atoms, 16 k-points, bands at 17 k-points) to 2.3 min (100 atoms, 12 k-points, bands at 18 k-points) on 16 vCPUs (AMD EPYC), summing to 3.5 min.", "r²SCAN single point with band energies (10 atoms, 75 k-points, bands at 1 k-point): 4 s on 4 vCPUs (AMD EPYC).", "HSE06 single point with band energies (10 atoms, 75 k-points, bands at 3 k-points): 12 s on 16 vCPUs (AMD EPYC).", "HSE06 single point, 3 runs (cell with vacuum): from 83 s (30 atoms, 9 k-points) to 28 min (60 atoms, 6 k-points) on 16 vCPUs, summing to 34 min.", "Together these used 15 vCPU-hours.", "These runs were for 3 cuts of its faces together."]}}